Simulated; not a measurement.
{"formula": "Ta2Ge", "space_group": "Pnma", "property": "surface energy and work function", "of": {"face": "(2 1 0)", "termination": "Ge, with Ta at 0.21 Å beneath it as cut"}, "method": {"name": "r²SCAN on a slab", "program": "dft", "known_error": "In our r²SCAN tests, work functions were 0.2 eV too low on average and up to 0.7 (37 faces of 16 crystals), and five elements' mean surface energies within 21% of measurement; compounds' are untested."}, "notes": ["The surface stress is rough: in our test on one face of a metal, it went from 0.8 to 1.9 N/m with the mesh and the thickness.", "The cut breaks 29.0 Ta–Ta (2.80 to 3.52 Å) and 19.3 Ta–Ge (2.58 to 2.76 Å) bonds per nm², for the two new faces together.", "The slab is bare and stoichiometric. A learned potential (PET-OMat) chose its cut and starting positions, from which r²SCAN relaxed it. A reconstruction may have been missed, and no other thickness was tried.", "The values leave out spin–orbit coupling."], "structure": {"cell": {"a": 6.804, "b": 3.522, "c": 8.443}, "sites": [["Ta", "4c", 0.0444, 0.25, 0.169], ["Ta", "4c", 0.1393, 0.25, 0.563], ["Ge", "4c", 0.2493, 0.25, 0.8584]], "relaxed_in": "r²SCAN", "starting_structure": "a calculated one from the Open Quantum Materials Database", "slab": {"atoms": 60, "thickness_A": 12.2, "surface_cell": {"a": 8.44, "b": 9.79, "gamma": 90.0}}}, "values": {"surface_energy_J_per_m2": 2.09, "work_function_eV": 4.46, "tensile_surface_stress_averaged_over_directions_N_per_m": 3.1, "outer_atoms_move_out_from_slab_middle_A": {"Ge": 0.11}}, "ground_state": {"method": "r²SCAN", "program": "dft", "energy_above_hull_meV_per_atom": 6, "magnetic_order": "none"}, "run_times": {"this_property": ["The learned potential PET-OMat, first guess at the structure, which DFT may not use (12 atoms): 12 s on 4 vCPUs (AMD EPYC).", "The learned potential PET-OMat, screening and relaxations of candidate slabs, 3 runs (at most 112 atoms): from 42 s (1 face) to 3.4 min (14 faces) on 16 vCPUs (AMD EPYC), summing to 4.8 min.", "r²SCAN relaxation in a fixed cell, 3 runs (cell with vacuum): from 63 s (24 atoms, 55 k-points, 6 steps) to 2.1 min (48 atoms, 30 k-points, 7 steps) on 16 vCPUs, summing to 4.8 min.", "r²SCAN relaxation in a fixed cell (24 atoms, 66 k-points, cell with vacuum, 5 steps): 83 s on 4 vCPUs (AMD EPYC 9R45).", "r²SCAN single point (60 atoms, 42 k-points, cell with vacuum): 5 s on one H100 GPU.", "r²SCAN single point (24 atoms, 128 k-points, cell with vacuum): 90 s on 4 vCPUs (AMD EPYC 9R45).", "r²SCAN single point, 4 runs: from 25 s (12 atoms, 1,120 k-points) to 93 s (48 atoms, 56 k-points, cell with vacuum) on 16 vCPUs (AMD EPYC), summing to 3.3 min.", "r²SCAN single point, 2 runs (12 atoms): 40 s (1,024 k-points) and 77 s (1,134 k-points) on 4 vCPUs (Intel Xeon 6975P-C).", "Together these used 3.8 vCPU-hours and 5 s of an H100.", "These runs were for 4 cuts of its faces together."]}}